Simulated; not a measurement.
{"material": "amorphous SiO₂/largely crystalline HfO₂ with an oxide layer of 75% Be and 25% Ce", "family": "dipole layers between amorphous silica and largely crystalline hafnia", "design": {"dopant": "Be", "codopant": "Ce", "share": 25}, "added_cations_1e14_per_cm2": {"Be": 5.44, "Ce": 1.81}, "method": "Learned potentials made this structure. NEP89 quenched the two films, and PET-MAD relaxed them, and then, with every mass set to 25 u, melted the middle of the stack at 5000 K, held it at 3200 K for 4.5 ps, cooled it to 1400 K in 9 ps and then to 100 K, and relaxed it. r²SCAN at 500 eV (PAW, Γ point, dipole correction) then relaxed it for up to 12 steps, towards 0.12 eV/Å. Atoms tagged 0 stayed where the potentials put them, and those tagged 2 moved as one body. The undoped stacks' and crystalline oxides' values were calculated beforehand in the DFT code, with the same PAW files. A threshold shift is the vacuum step of a blank, which is the same stack with a layer of HfO₂, less this stack's.", "check_against_measurements": "This method missed its check: for six elements, differences between mean shifts were 0.32 V off, where 0.25 was allowed and predicting no change gives 0.44. That supports a large change's direction, and not its size. The other quantities are unchecked. No measured shift was compared for Be. No measured shift was compared for Ce.", "limits": "There is no silicon channel, gate metal or fixed charge, and the layer was put at the interface by hand. The potentials have no explicit long-range electrostatics. PET-MAD's energies favour large dipoles more than r²SCAN's do, so it probably exaggerates differences between layers. The slab's free faces can set its gap. The melt's height is fixed by an assumed volume for each oxide, which the added thickness mostly repeats.", "note": "This is one small glass. Its step scatters from glass to glass by 0.6 to 1.2 V, depending on the layer, so only the mean of many is a prediction. A state's shares are as the DFT code divides it among the atoms, and another division would give other shares.", "zero_of_the_shifts": "The blank only adds HfO₂ to HfO₂, which should shift nothing, yet its vacuum step lies 0.26 ± 0.05 V from that of the stack with no layer, for an unknown cause. So the zero of these shifts is unsure by about that much, and those from the blank were mostly more negative than the measured ones. This layer's mean shift is negative from the blank and positive from the stack with no layer, so the calculation doesn't show which way it moves a threshold.", "threshold_shift_of_all_cells_V": {"mean": -0.1, "standard_error": 0.067, "cells": 124, "mean_from_the_stack_with_no_layer": 0.153}, "r2SCAN": {"vacuum_step_hafnia_less_silica_eV": -0.878, "slab_gap_eV": 1.629, "highest_filled_state_shares": {"Si": 0.0, "O": 0.93, "Hf": 0.06, "Be": 0.01, "Ce": 0.0}, "lowest_empty_state_shares": {"Si": 0.0, "O": 0.04, "Hf": 0.0, "Be": 0.0, "Ce": 0.96}, "threshold_shift_V": -1.143, "largest_force_left_eV_per_angstrom": 0.069, "dopants": {"Be": {"effective_coordination_number": 3.1, "oxygen_bond_angstrom": 1.564, "share_of_its_oxygens_on_Si": 0.25, "share_of_its_oxygens_on_Hf": 0.62}, "Ce": {"effective_coordination_number": 4.91, "oxygen_bond_angstrom": 2.212, "share_of_its_oxygens_on_Si": 0.2, "share_of_its_oxygens_on_Hf": 0.7}}, "Si_O_Si_bridges": 44, "oxygens_on_one_Si": 8, "O_O_bonds": 0}, "structure_from_the_learned_potentials": {"cell_angstrom": [10.5, 10.5, 28.0], "elements": "Si O O Si O O Si O O O O O O O O O O O Si Si O Si O O O O Si Si O O Si O O Si Si O Si O Si Si O O O O Si Si O O O O O O O Si Si O O O Si Si Si O O Si O O O Si O O O Si O Hf Hf O Hf O O O Hf O O Hf O O O O O O Hf Hf Hf O O O O Hf O Hf Hf O O Hf Hf O O Hf O Hf Hf O Hf O Hf O Hf O O O O O Hf O O Hf O O O Hf O O O O O O O O O O O Hf O Hf O O O Be Ce Be Be O O O Be Ce Be O O Be O O", "tags": "110110010111001001101111011001000100010100000111100100100011011010001010111222122112212221121211222211121221122221121111221122121121211221221112111111111111111111", "positions_angstrom": [[3.895, 9.997, 11.459], [3.217, 6.715, 9.784], [6.627, 9.704, 5.376], [9.199, 1.893, 11.826], [9.685, 5.824, 11.49], [6.718, 4.893, 7.57], [4.509, 2.993, 8.283], [5.867, 2.957, 9.172], [7.6, 8.615, 7.668], [8.977, 9.767, 14.571], [4.855, 6.085, 13.409], [6.789, 9.424, 10.093], [5.556, 5.339, 5.233], [1.045, 4.351, 5.894], [4.013, 9.858, 9.861], [8.348, 3.036, 8.233], [1.243, 9.675, 5.507], [7.735, 4.62, 10.087], [0.136, 6.321, 12.709], [0.204, 8.68, 6.284], [2.142, 3.783, 16.048], [6.912, 10.13, 11.547], [2.722, 0.428, 11.995], [1.326, 8.629, 10.275], [4.457, 6.346, 7.352], [7.899, 0.897, 11.588], [2.387, 7.567, 10.878], [7.862, 9.688, 6.453], [9.864, 2.401, 6.196], [1.74, 6.63, 12.082], [4.021, 10.445, 8.393], [7.293, 3.114, 5.785], [2.915, 6.08, 5.26], [0.631, 2.226, 9.621], [3.371, 5.82, 8.415], [4.822, 3.277, 6.704], [7.117, 3.914, 8.814], [0.77, 0.62, 9.297], [1.555, 5.878, 6.149], [8.175, 5.976, 10.853], [3.652, 4.265, 8.833], [3.831, 10.454, 5.272], [1.917, 5.953, 7.73], [3.85, 1.557, 8.482], [6.113, 4.17, 6.231], [1.633, 1.648, 12.204], [8.208, 7.122, 9.699], [10.158, 7.749, 13.243], [5.342, 0.031, 12.026], [1.891, 1.73, 6.125], [5.171, 9.845, 7.411], [1.726, 2.519, 10.802], [8.015, 0.734, 6.942], [0.844, 2.901, 6.63], [7.596, 8.953, 14.202], [9.223, 9.119, 5.775], [2.683, 10.059, 7.557], [0.941, 3.118, 8.243], [0.335, 9.565, 9.351], [7.97, 8.644, 9.271], [2.395, 0.167, 6.07], [0.366, 5.304, 13.946], [7.379, 9.03, 12.61], [8.362, 2.306, 6.762], [0.082, 1.094, 12.331], [4.749, 7.971, 5.354], [0.517, 7.113, 5.892], [4.431, 6.442, 5.738], [9.284, 9.477, 9.79], [0.293, 8.938, 7.891], [9.698, 2.459, 10.361], [5.069, 9.499, 5.812], [10.471, 7.336, 16.088], [0.608, 2.069, 18.538], [3.304, 7.333, 13.922], [3.649, 9.08, 20.948], [4.766, 7.332, 21.236], [6.131, 0.329, 22.709], [1.915, 5.862, 18.01], [3.647, 5.586, 20.948], [4.764, 0.331, 21.234], [7.418, 7.191, 18.969], [4.883, 3.833, 19.162], [7.43, 9.075, 22.337], [3.649, 2.083, 20.946], [10.187, 0.334, 19.115], [8.899, 5.578, 20.948], [6.175, 2.075, 20.75], [8.574, 0.325, 22.759], [5.36, 9.09, 17.322], [0.296, 8.808, 14.83], [2.181, 9.079, 22.341], [8.879, 6.908, 17.467], [3.325, 3.833, 22.76], [7.357, 3.77, 18.513], [0.284, 3.92, 19.171], [8.574, 3.824, 22.758], [4.763, 3.834, 21.234], [8.578, 7.327, 22.765], [7.426, 2.074, 22.335], [0.778, 5.347, 15.933], [8.267, 8.934, 17.272], [4.146, 3.315, 14.864], [2.178, 2.081, 22.336], [3.861, 0.126, 17.558], [0.882, 3.832, 22.71], [8.9, 9.075, 20.948], [3.449, 6.95, 17.4], [7.007, 6.253, 11.871], [10.018, 7.327, 21.24], [10.014, 3.826, 21.235], [0.929, 9.07, 20.757], [7.429, 5.576, 22.337], [2.64, 8.792, 17.84], [6.773, 9.158, 18.671], [3.33, 7.334, 22.767], [0.754, 9.202, 18.457], [2.189, 0.982, 18.167], [2.488, 6.442, 15.465], [9.977, 2.113, 16.929], [6.177, 9.073, 20.753], [6.137, 7.327, 22.71], [6.167, 2.254, 18.674], [7.444, 0.621, 18.34], [6.132, 3.83, 22.708], [2.178, 5.582, 22.34], [5.01, 0.32, 19.192], [0.925, 2.075, 20.752], [4.656, 5.267, 16.727], [6.073, 6.063, 15.207], [6.176, 5.577, 20.752], [2.129, 8.895, 14.174], [0.926, 5.575, 20.754], [10.23, 7.542, 18.971], [9.736, 5.163, 17.075], [3.324, 0.333, 22.759], [8.898, 2.074, 20.944], [4.667, 7.724, 15.4], [0.887, 7.326, 22.715], [0.883, 0.331, 22.71], [6.461, 9.858, 14.968], [6.178, 5.42, 18.612], [4.684, 6.95, 18.976], [10.014, 0.326, 21.235], [4.086, 10.407, 15.544], [6.785, 4.589, 13.981], [2.045, 2.433, 13.506], [3.722, 4.121, 16.149], [8.729, 0.557, 16.53], [2.589, 3.118, 14.684], [6.158, 5.472, 12.779], [0.27, 9.909, 16.628], [5.036, 1.806, 17.023], [7.438, 7.448, 14.722], [7.735, 3.321, 13.96], [5.334, 1.52, 14.772], [1.075, 5.247, 19.174], [7.155, 5.916, 16.856], [3.516, 8.406, 11.822], [5.212, 9.194, 15.729], [7.306, 2.135, 14.972], [8.709, 2.997, 12.85]]}, "structure_after_r2SCAN": {"cell_angstrom": [10.5, 10.5, 28.0], "elements": "Si O O Si O O Si O O O O O O O O O O O Si Si O Si O O O O Si Si O O Si O O Si Si O Si O Si Si O O O O Si Si O O O O O O O Si Si O O O Si Si Si O O Si O O O Si O O O Si O Hf Hf O Hf O O O Hf O O Hf O O O O O O Hf Hf Hf O O O O Hf O Hf Hf O O Hf Hf O O Hf O Hf Hf O Hf O Hf O Hf O O O O O Hf O O Hf O O O Hf O O O O O O O O O O O Hf O Hf O O O Be Ce Be Be O O O Be Ce Be O O Be O O", "tags": "110110010111001001101111011001000100010100000111100100100011011010001010111222122112212221121211222211121221122221121111221122121121211221221112111111111111111111", "positions_angstrom": [[3.888, 10.026, 11.443], [3.232, 6.736, 9.769], [6.627, 9.704, 5.376], [9.201, 1.92, 11.812], [9.651, 5.884, 11.488], [6.718, 4.893, 7.57], [4.509, 2.993, 8.283], [5.867, 2.959, 9.173], [7.6, 8.615, 7.668], [9.017, 9.929, 14.481], [4.831, 6.099, 13.359], [6.788, 9.477, 10.062], [5.556, 5.339, 5.233], [1.045, 4.351, 5.894], [4.008, 9.857, 9.852], [8.348, 3.036, 8.233], [1.243, 9.675, 5.507], [7.735, 4.632, 10.08], [0.124, 6.412, 12.674], [0.204, 8.68, 6.284], [2.162, 3.936, 15.975], [6.913, 10.163, 11.523], [2.724, 0.467, 11.968], [1.336, 8.66, 10.253], [4.457, 6.346, 7.352], [7.875, 0.95, 11.589], [2.387, 7.591, 10.848], [7.862, 9.688, 6.453], [9.864, 2.401, 6.196], [1.723, 6.661, 12.033], [4.021, 10.445, 8.393], [7.293, 3.114, 5.785], [2.915, 6.08, 5.26], [0.633, 2.235, 9.618], [3.371, 5.82, 8.415], [4.822, 3.277, 6.704], [7.117, 3.914, 8.814], [0.776, 0.633, 9.284], [1.555, 5.878, 6.149], [8.146, 6.002, 10.845], [3.652, 4.265, 8.833], [3.831, 10.454, 5.272], [1.917, 5.953, 7.73], [3.85, 1.557, 8.482], [6.113, 4.17, 6.231], [1.624, 1.674, 12.197], [8.176, 7.144, 9.692], [10.193, 7.861, 13.185], [5.341, 0.044, 11.994], [1.891, 1.73, 6.125], [5.171, 9.845, 7.411], [1.719, 2.545, 10.8], [8.015, 0.734, 6.942], [0.844, 2.901, 6.63], [7.656, 9.085, 14.162], [9.223, 9.119, 5.775], [2.683, 10.059, 7.557], [0.941, 3.118, 8.243], [0.332, 9.583, 9.342], [7.963, 8.665, 9.268], [2.395, 0.167, 6.07], [0.341, 5.408, 13.918], [7.403, 9.056, 12.568], [8.362, 2.306, 6.762], [0.076, 1.101, 12.312], [4.749, 7.971, 5.354], [0.517, 7.113, 5.892], [4.431, 6.442, 5.738], [9.283, 9.49, 9.785], [0.293, 8.938, 7.891], [9.695, 2.462, 10.341], [5.069, 9.499, 5.812], [10.549, 7.521, 16.042], [0.65, 2.241, 18.437], [3.337, 7.42, 13.852], [3.611, 9.253, 20.821], [4.728, 7.504, 21.11], [6.093, 0.501, 22.582], [1.885, 6.035, 17.927], [3.609, 5.758, 20.822], [4.726, 0.503, 21.108], [7.386, 7.384, 18.831], [4.836, 3.996, 19.026], [7.392, 9.247, 22.211], [3.611, 2.255, 20.82], [10.19, 0.506, 18.969], [8.861, 5.75, 20.822], [6.137, 2.247, 20.624], [8.536, 0.497, 22.633], [5.373, 9.231, 17.2], [0.34, 8.97, 14.746], [2.143, 9.251, 22.215], [8.839, 7.101, 17.324], [3.287, 4.005, 22.634], [7.322, 3.936, 18.419], [0.266, 4.091, 19.037], [8.536, 3.996, 22.632], [4.726, 4.006, 21.108], [8.541, 7.499, 22.639], [7.388, 2.246, 22.208], [0.777, 5.495, 15.891], [8.316, 9.15, 17.198], [4.141, 3.443, 14.757], [2.14, 2.253, 22.21], [3.85, 0.248, 17.435], [0.844, 4.004, 22.584], [8.863, 9.247, 20.821], [3.417, 7.099, 17.314], [6.95, 6.274, 11.832], [9.98, 7.499, 21.113], [9.976, 3.998, 21.109], [0.892, 9.242, 20.631], [7.391, 5.748, 22.211], [2.62, 8.953, 17.731], [6.775, 9.351, 18.561], [3.292, 7.506, 22.641], [0.708, 9.345, 18.32], [2.243, 1.189, 18.051], [2.512, 6.567, 15.397], [10.046, 2.316, 16.811], [6.139, 9.245, 20.627], [6.099, 7.499, 22.584], [6.138, 2.42, 18.564], [7.438, 0.822, 18.22], [6.094, 4.002, 22.582], [2.14, 5.754, 22.214], [4.995, 0.476, 19.062], [0.887, 2.247, 20.626], [4.657, 5.443, 16.606], [6.118, 6.209, 15.119], [6.138, 5.749, 20.626], [2.175, 8.995, 14.109], [0.889, 5.747, 20.628], [10.188, 7.696, 18.857], [9.69, 5.349, 16.964], [3.287, 0.505, 22.632], [8.86, 2.246, 20.818], [4.746, 7.884, 15.221], [0.849, 7.498, 22.589], [0.845, 0.503, 22.583], [6.502, 10.003, 14.878], [6.146, 5.579, 18.507], [4.648, 7.116, 18.87], [9.977, 0.498, 21.109], [4.11, 10.545, 15.413], [6.806, 4.656, 13.946], [2.005, 2.447, 13.515], [3.729, 4.306, 16.007], [8.776, 0.772, 16.436], [2.584, 3.205, 14.64], [6.121, 5.476, 12.75], [0.313, 10.119, 16.494], [5.042, 1.939, 16.89], [7.56, 7.59, 14.751], [7.794, 3.42, 13.941], [5.379, 1.671, 14.72], [1.028, 5.421, 19.071], [7.141, 6.04, 16.775], [3.516, 8.433, 11.791], [5.241, 9.349, 15.61], [7.386, 2.252, 14.967], [8.743, 3.055, 12.82]]}, "run_times": ["melt and quench of 2 cells with the learned potential PET-MAD, 64 runs (162 atoms): 1,854 to 4,591 s each on 4 vCPUs (AMD EPYC, Intel Xeon).", "r²SCAN relaxation, 128 runs (162 atoms): 320 to 6,192 s each on 16 vCPUs (AMD EPYC, Intel Xeon).", "HSE06 single point, 4 runs (162 atoms): 455 to 1,738 s each on 16 vCPUs (AMD EPYC, Intel Xeon)."]}